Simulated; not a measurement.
{"formula": "Ag2CrO5", "space_group": "C2/c", "property": "relaxed structure and formation energy", "method": {"name": "r²SCAN", "program": "dft", "known_error": "On oxides and halides in our tests, it missed measured formation enthalpies by 0.07 eV per atom and volumes by 1% on average. Its competing phases and elements may have used any of our builds. Put on one zero, their energies agreed within 0.13 meV per atom in nine of ten, but about one magnetic run in fifty ended in another state."}, "notes": ["A learned potential took the relaxation's first steps, and DFT finished it. No distortion of lower symmetry was looked for, except any that an order of spins or orbitals brings, so the crystal may be unstable against one.", "The hull is built from a list of measured and predicted phases of these elements, in the same method. Most of those were relaxed by a learned potential and then loosely by DFT, which in a few left the potential's cell as it was.", "In our tests the cohesive energies of 22 transition metals missed by 0.4 eV per atom on average, and a compound carries its elements' errors in proportion.", "A label such as Ag1 counts that element's sites, in the structure's order.", "The formation energy is relative to fcc Ag, antiferromagnetic bcc Cr and O₂ molecules.", "Our list of phases has no other structure of this formula, so none was compared.", "Where the moments lie on non-metals, the gap in r²SCAN can be far narrower than a hybrid functional's.", "r²SCAN can choose the wrong magnetic order, or give one to a crystal that really has none."], "values": {"formation_energy_eV_per_atom": -0.947, "energy_above_hull_meV_per_atom": 82, "cohesive_energy_eV_per_atom": 3.88, "band_gap_eV": 0.13, "gap_is_direct": false, "least_direct_gap_eV": 0.16, "density_g_per_cm3": 5.14, "volume_Å3_per_atom": 14.04, "magnetic_order": "antiferromagnetic", "kind_of_order_is_decided_in_this_method": true, "net_moment_μB_per_formula_unit": 0.0, "dimensions_of_bonding": 3, "is_polar": false, "nearest_neighbours_Å": {"Cr–O": 1.64, "Ag–O": 2.08}, "neighbours": {"Ag1": "7 O (4 at 2.16 to 2.27 and 3 at 2.69 to 2.99 Å)", "Ag2": "6 O (4 at 2.08 to 2.10 and 2 at 2.61 to 2.76 Å) [1 more O at 3.22 Å]", "Cr": "4 O (2 at 1.64, 1 at 1.65 and 1 at 1.66 Å) [CrO₄ tetrahedron]", "O1": "4 Ag at 2.08 to 2.23 Å", "O2, O4 and O5": "1 Cr at 1.64 to 1.66 Å and 2 Ag (1 at 2.09 to 2.27 and 1 at 2.69 to 2.80 Å)", "O3": "1 Cr at 1.65 Å and 3 Ag (1 at 2.21, 1 at 2.61 and 1 at 2.99 Å)"}, "shortest_distances_of_other_pairs_Å": {"Ag–Ag": 3.25, "Ag–Cr": 3.32}, "lowest_mixture_of_other_formulas": [{"formula": "Ag2CrO4", "space_group": "Fd-3m", "share_of_atoms": 0.875, "formation_energy_eV_per_atom": -1.172, "structure_is_by_analogy": true}, {"formula": "O2", "space_group": "C2/m", "share_of_atoms": 0.125, "formation_energy_eV_per_atom": -0.028, "structure_is_from": "the Materials Project"}], "energy_above_that_mixture_meV_per_atom": 82}, "structure": {"cell": {"a": 13.859, "b": 7.403, "c": 10.122, "beta": 120.09}, "sites": [["Ag", "8f", 0.0359, 0.2225, 0.4854], ["Ag", "8f", 0.1374, 0.0742, 0.8319], ["Cr", "8f", 0.17, 0.4455, 0.3025], ["O", "8f", 0.009, 0.0521, 0.8808], ["O", "8f", 0.0713, 0.4529, 0.6514], ["O", "8f", 0.1181, 0.274, 0.35], ["O", "8f", 0.226, 0.411, 0.9456], ["O", "8f", 0.2328, 0.1357, 0.7307]], "relaxed_in": "r²SCAN", "before_relaxation": {"source": "a calculated one from the Alexandria database", "space_group": "C2/c", "cell": {"a": 14.081, "b": 7.668, "c": 10.212, "beta": 119.26}, "sites": [["Ag", "8f", 0.041, 0.2203, 0.4908], ["Ag", "8f", 0.1364, 0.0676, 0.8334], ["Cr", "8f", 0.1707, 0.4514, 0.3017], ["O", "8f", 0.0061, 0.0441, 0.8798], ["O", "8f", 0.0746, 0.4438, 0.6533], ["O", "8f", 0.1175, 0.2844, 0.3498], ["O", "8f", 0.2297, 0.4104, 0.9461], ["O", "8f", 0.2344, 0.1315, 0.7354]]}}, "notes_on_the_results": {"notes": ["Through its 7 O, Ag1 shares edges with 6 Ag and 1 Cr, and corners with 1 Ag and 3 Cr. Through its 6 O, Ag2 shares edges with 5 Ag, and corners with 1 Ag (Ag–O–Ag 131°) and 4 Cr. Through its 4 O, Cr shares an edge with 1 Ag, and corners with 7 Ag.", "The Ag₂CrO₄ in the mixture lies 2 meV per atom below a measured form, which is in space group Pnma (COD 1509782).", "The band gap is indirect, from a point near k = (0.22, 0.49, −0.52) to Γ. The least direct gap lies at a point near k = (0.23, 0.41, −0.5). Here k is in the reciprocal axes of the conventional cell."]}, "run_times": {"relaxation_and_ground_state": ["The learned potential PET-OMat, first guess at the structure, which DFT may not use (32 atoms): 11 s on 4 vCPUs (Intel Xeon).", "r²SCAN single point, 29 runs: from 8 s (32 atoms, 3×3×3 k-mesh, spin-polarised) to 95 s (32 atoms, 60 k-points, spin-polarised, light settings) on 16 vCPUs, summing to 15 min.", "r²SCAN relaxation, 2 runs (32 atoms, 100 k-points, spin-polarised): 71 s (8 steps) and 4.2 min (6 steps) on 16 vCPUs.", "r²SCAN single point with band energies, 4 runs (32 atoms, 100 k-points, spin-polarised): from 52 s (bands at 60 k-points) to 2.8 min (bands at 83 k-points) on 16 vCPUs, summing to 5.6 min.", "Together these used 7.0 vCPU-hours."]}}